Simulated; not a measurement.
{"formula": "CsPuGeS3", "space_group": "P2_1/m", "property": "refractive index and optical absorption", "method": {"name": "r²SCAN+rVV10 by independent particles, moved to HSE06's gap, without excitons, local fields, phonons or spin–orbit coupling", "program": "dft", "known_error": "In our test on PbTe, whose gap spin–orbit coupling nearly closes, this method falsely made it a solar cell of 28% efficiency."}, "notes": ["Spin–orbit coupling, which is left out, splits a partly filled f shell, and may change the gap and this spectrum markedly.", "The onsets share the error of HSE06's gap. We have no test on such magnets, and in our tests on four magnetic dioxides of actinides HSE06 missed the measured gap by 0.3 eV on average.", "Coordinates of k are in the reciprocal axes of the conventional cell.", "The remaining notes are on the crystal's structure and ground state.", "A partly filled 5f shell has several states in r²SCAN, and a calculation can end in one that is up to 0.1 eV per atom above the lowest, with another gap and another ranking of the magnetic orders.", "r²SCAN puts the filled 5f levels of plutonium too high and the empty ones too low, so the real gap may be much wider than r²SCAN's.", "The ground state's two gaps alone don't show whether spin–orbit coupling has inverted the bands.", "With spin–orbit coupling a gap in r²SCAN+rVV10 is usually too narrow, unless the bands are inverted, so it needn't be nearer the real one than the gap without.", "r²SCAN+rVV10 can choose the wrong magnetic order, or give one to a crystal that really has none."], "caution": "Some of these results are doubtful; see the notes after them.", "structure": {"cell": {"a": 8.769, "b": 3.948, "c": 11.202, "beta": 109.9}, "sites": [["Cs", "2e", 0.2447, 0.25, 0.2853], ["Pu", "2e", 0.6437, 0.25, 0.1558], ["Ge", "2e", 0.1287, 0.25, 0.5617], ["S", "2e", 0.1119, 0.25, 0.7621], ["S", "2e", 0.5896, 0.25, 0.898], ["S", "2e", 0.6844, 0.25, 0.4173]], "relaxed_in": "r²SCAN+rVV10", "starting_structure": "a calculated one from the Alexandria database"}, "values": {"refractive_index_at_long_wavelengths": 2.44, "electronic_permittivity": 5.98, "refractive_index_at_589_nm": 2.63, "refractive_index_at_589_nm_by_polarisation": {"at 23° from c": 2.3, "at 43° from a": 2.53, "along b": 3.07}, "birefringence_at_long_wavelengths": 0.487, "birefringence_at_589_nm": 0.768, "abbe_number": null, "onset_of_direct_absorption_at_1_per_μm_eV": 1.61, "onset_above_band_gap_eV": 0.21, "onset_of_direct_absorption_at_10_per_μm_eV": 2.53, "direct_absorption_at_589_nm_per_μm": 3.5, "efficiency_of_an_ideal_solar_cell_0.5_μm_thick_by_direct_absorption_percent": 26.4}, "ground_state": {"method": "r²SCAN+rVV10", "program": "dft", "energy_above_hull_meV_per_atom": 82, "magnetic_order": "ferromagnetic", "kind_of_order_is_decided_in_this_method": false}, "notes_on_the_results": {"notes": ["Spin–orbit coupling takes much of r²SCAN+rVV10's gap, so this spectrum, which lacks it, may be far from the real one.", "Every transition is moved up by 0.87 eV, which makes the least direct gap 1.46 eV, as in HSE06. The band gap in HSE06 is 1.39 eV, and without a phonon or the flip of a spin nothing is absorbed between the two.", "The transition across r²SCAN+rVV10's least direct gap, at the zone-boundary point k = (0, 0, 0.5), is weak: its Kane energy 2|p|²/m is 0.04 eV, as a mean over polarisations. The first transition at that point whose mean Kane energy is 1 eV or more lies 2.53 eV higher.", "Some polarisation reaches 1 per μm at 1.52 eV, and at 2.37 eV all of them do, a spread of 0.85 eV. The first polarisation lies along b and the last at 21° from a, 90° apart. In between, the strongest absorption falls back to 0.74 per μm, at 1.58 eV.", "Up to 8 eV, the mean ε₂, smoothed by 0.1 eV, has peaks of 1.7 at 1.9 eV, 5.5 at 3.4 eV, 5.9 at 5.1 eV and 5.8 at 5.8 eV.", "Light of 589 nm lies above the direct gap, so the index there is the real part of a complex one, which we haven't tested and which can change fast with the wavelength. The mean index rises by 0.0524 from 656 to 486 nm, for an Abbe number of 31.4, which doesn't count, since the crystal absorbs at or near those wavelengths.", "The mean indices, the absorption, its onsets and the efficiency are from n and k averaged over the three principal polarisations, whose permittivities are the eigenvalues of the complex tensor. The electronic permittivity is the mean of those eigenvalues in the static limit, and so needn't be the mean index squared. At 589 nm the three polarisations have indices of 2.30, 2.53 and 3.07, and coefficients 4πk/λ of 0.66, 4.1 and 5.8 per μm. The onsets that are given for single polarisations are for linear ones, which needn't be these. Where the polarisations differ much, a real film or powder can be far from their mean, depending on its grains' size and orientation.", "Sunlight (AM1.5G) offers 33.2 mA/cm² above the band gap of 1.39 eV, of which a film 500 nm thick on a mirror, with no reflection at its front, absorbs 26.3 by direct transitions. With only the radiative loss of a perfect absorber with that gap, a film's efficiency would be 26.4%. That is as uncertain as the absorption near the edge.", "The shift exceeds the gap that it corrects, so the strength of the absorption near the edge is uncertain. Where that absorption is strong, the index is uncertain too, even at long wavelengths. In a magnet one shift for all transitions is crude, and those within an ion's own shell, which colour many such crystals, are missing. With Pu, spin–orbit coupling could lower the edge by anything from almost nothing to about 1.2 eV, and no value from this spectrum is corrected for that. If p, d or f levels of Pu form a band edge, spin–orbit coupling mixes them, which can brighten a weak or forbidden transition, though not one that parity forbids, and can shrink the spread between polarisations. r²SCAN+rVV10 misplaces the f levels of Pu, so the transitions from or to them are unreliable.", "The remaining notes are on the crystal's structure and ground state.", "The ground state's moments on plutonium are the spins alone, without the orbital moments that spin–orbit coupling brings. The real moments on plutonium, and their order, may be quite different, or they may vanish.", "The magnetic order is undecided, since the lowest states are too close to rank with confidence.", "The gap depends on the order: in r²SCAN+rVV10 and on the same k-points, another state, with opposed spins and no net moment, has a gap that is 0.05 eV wider.", "A run with spin–orbit coupling can settle in several states, so it was started both afresh and from the saved density of a run without the coupling. The start from the density gives the values with the coupling, since it ended 26 meV per Pu atom below the fresh start, which had a gap of 0.23 eV. These starts can't rule out a still lower state. Each run that read the density was on the DFT code, and its time includes a repeat of the run that saved it."]}, "run_times": {"this_property": ["HSE06 single point with band energies, 2 runs (12 atoms, 18 k-points, bands at 9 k-points, spin-polarised): 5.6 to 13 min each on 16 vCPUs (Intel Xeon).", "PBEsol+U single point, 3 runs (12 atoms, 8 k-points, spin-polarised): 23 s to 1.7 min each on 4 vCPUs (Intel Xeon), summing to 3.0 min.", "PBEsol+U search for the lowest filling of the orbitals (12 atoms, 8 k-points, spin-polarised, light settings): 3.0 min on 4 vCPUs (Intel Xeon).", "r²SCAN+rVV10 single point with independent-particle optics, 2 runs (12 atoms, 120 k-points, spin-polarised): 3.1 min (1 k-point for the optics, 44 empty bands) and 13 min (88 empty bands, k·p interpolation between the k-points) on 16 vCPUs (Intel Xeon).", "Together these used 9.6 vCPU-hours."]}}